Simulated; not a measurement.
{"formula": "Y6C2NSe3", "space_group": "C2/m", "property": "Bader charges", "method": {"name": "r²SCAN, with Bader's analysis of the density", "program": "our DFT code", "known_error": "In our tests on over 100 crystals, our DFT code's and VASP's mean charges of an element differed by 0.01 e in the median, and by about 0.3 e at most, in perchlorates, where our DFT code's match a calculation with all the electrons."}, "notes": ["A Bader charge is not an oxidation state: in a salt it's usually smaller, and in an alloy it also counts how the atoms share the space.", "Our own script averages the atoms' charges, and gives any maximum of the density on a bond between two like atoms of a non-metal or metalloid to those atoms.", "Electrons between the atoms, as in an electride, count as an atom's unless the density has a maximum there."], "values": {"mean_charges_e": {"Y": 1.84, "C": -2.33, "N": -2.02, "Se": -1.44}, "mean_basin_volumes_Å3": {"Y": 14.6, "C": 21.2, "N": 18.6, "Se": 29.3}}, "structure": {"cell": {"a": 6.47, "b": 11.207, "c": 6.87, "beta": 108.3}, "sites": [["Y", "4i", 0.2657, 0, 0.797], ["Y", "8j", 0.2342, 0.1666, 0.2026], ["C", "4g", 0, 0.3332, 0], ["N", "2a", 0, 0, 0], ["Se", "2d", 0, 0.5, 0.5], ["Se", "4h", 0, 0.1669, 0.5]], "relaxed_in": "r²SCAN", "starting_structure": "a calculated one from the Alexandria database"}, "ground_state": {"method": "r²SCAN", "program": "our DFT code", "energy_above_hull_meV_per_atom": 7, "magnetic_order": "none"}, "run_times": {"this_property": ["Our DFT code, r²SCAN single point with Bader charges (12 atoms, 448 k-points): 17 s on 16 vCPUs (AMD EPYC)."]}}